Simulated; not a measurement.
{"formula": "C10H8CdN2O2S2", "space_group": "P2_1/c", "property": "relaxed structure and formation energy", "method": {"name": "r²SCAN+rVV10", "program": "dft", "known_error": "On molecular and organic crystals with hydrogen in our tests, none with a Hubbard U, it put 14 formation energies 0.1 eV per atom below their measured enthalpies, and made volumes 5% too small, on average. Its competing phases and elements may have used any of our builds. Put on one zero, their energies agreed within 0.13 meV per atom in nine of ten, but about one magnetic run in fifty ended in another state."}, "notes": ["The hull is built from a list of measured and predicted phases of these elements, in the same method. Most of those were relaxed by a learned potential and then loosely by DFT, which in a few left the potential's cell as it was.", "The formation energy leaves out zero-point energy, which matters with so much hydrogen.", "An organic compound can lie far above the hull and still keep, since its bonds change only over high barriers.", "The groups are judged by their atoms' distances, and leave out bonds to metals.", "A label such as H1 counts that element's sites, in the structure's order.", "The formation energy is relative to N₂ molecules, H₂ molecules, hcp Cd, graphite, O₂ molecules and orthorhombic S₈.", "Our list of phases has no other structure of this formula, so none was compared.", "The gap in r²SCAN+rVV10 is typically 20 to 30% too narrow, by our tests."], "values": {"formation_energy_eV_per_atom": -0.069, "energy_above_hull_meV_per_atom": 353, "cohesive_energy_eV_per_atom": 4.81, "band_gap_eV": 2.35, "gap_is_direct": false, "least_direct_gap_eV": 2.66, "density_g_per_cm3": 2.17, "volume_Å3_per_atom": 11.17, "magnetic_order": "none", "covalent_groups_of_non_metals_per_formula_unit": {"C5H4NOS": 2}, "dimensions_of_bonding": 1, "is_polar": false, "nearest_neighbours_Å": {"H–C": 1.08, "N–O": 1.32, "N–C": 1.36, "C–S": 1.73, "Cd–O": 2.29}, "neighbours": {"N": "1 O at 1.32 Å and 2 C at 1.36 and 1.38 Å", "H1, H2, H3 and H4": "1 C at 1.08 Å", "Cd": "2 O at 2.29 Å (180° apart) and 4 S (2 at 2.60 and 2 at 2.78 Å) [CdO₂S₄ octahedron, angles 75 to 105°]", "C1, C2 and C5": "1 H at 1.08 Å and 2 C at 1.37 to 1.40 Å (C–C–C 119 to 122°)", "C3": "1 H at 1.08 Å, 1 N at 1.36 Å and 1 C at 1.37 Å (N–C–C 121°)", "C4": "1 N at 1.38 Å, 1 C at 1.40 Å (N–C–C 117°) and 1 S at 1.73 Å", "O": "1 N at 1.32 Å and 1 Cd at 2.29 Å (N–O–Cd 117°)", "S": "1 C at 1.73 Å and 2 Cd at 2.60 and 2.78 Å"}, "shortest_distances_of_other_pairs_Å": {"Cd–Cd": 3.76}, "lowest_mixture_of_other_formulas": [{"formula": "C", "share_of_atoms": 0.4}, {"formula": "(NH4)2SO4", "space_group": "Pna2_1", "share_of_atoms": 0.3, "formation_energy_eV_per_atom": -0.92, "structure_is_from": "the Materials Project"}, {"formula": "(NH4)2S", "space_group": "Fm-3m", "share_of_atoms": 0.22, "formation_energy_eV_per_atom": -0.377, "structure_is_from": "OQMD"}, {"formula": "CdS", "space_group": "P6_3mc", "share_of_atoms": 0.08, "formation_energy_eV_per_atom": -0.786, "structure_is_from": "the Materials Project"}], "energy_above_that_mixture_meV_per_atom": 353}, "structure": {"cell": {"a": 3.757, "b": 18.602, "c": 8.623, "beta": 112.02}, "sites": [["N", "4e", 0.0122, 0.0748, 0.3262], ["H", "4e", 0.1661, 0.7575, 0.0058], ["H", "4e", 0.2554, 0.1625, 0.69], ["H", "4e", 0.3657, 0.0476, 0.5659], ["H", "4e", 0.4753, 0.7275, 0.3063], ["Cd", "2a", 0, 0, 0], ["C", "4e", 0.1195, 0.1541, 0.5563], ["C", "4e", 0.1152, 0.7056, 0.0509], ["C", "4e", 0.1807, 0.0898, 0.492], ["C", "4e", 0.2316, 0.6234, 0.2839], ["C", "4e", 0.2873, 0.6895, 0.2189], ["O", "4e", 0.0876, 0.0118, 0.2762], ["S", "4e", 0.46, 0.6032, 0.4937]], "relaxed_in": "r²SCAN+rVV10", "before_relaxation": {"source": "a measured one from the Crystallography Open Database", "space_group": "P2_1/c", "cell": {"a": 3.845, "b": 18.753, "c": 8.713, "beta": 112.65}, "sites": [["N", "4e", 0.016, 0.0752, 0.3218], ["H", "4e", 0.172, 0.746, 0.0185], ["H", "4e", 0.2128, 0.1614, 0.6629], ["H", "4e", 0.3357, 0.0566, 0.5596], ["H", "4e", 0.4516, 0.72, 0.2953], ["Cd", "2a", 0, 0, 0], ["C", "4e", 0.1052, 0.1524, 0.5493], ["C", "4e", 0.128, 0.7024, 0.0583], ["C", "4e", 0.1757, 0.0899, 0.4875], ["C", "4e", 0.229, 0.6218, 0.2883], ["C", "4e", 0.2922, 0.6866, 0.2234], ["O", "4e", 0.107, 0.0131, 0.2743], ["S", "4e", 0.4459, 0.6018, 0.4974]]}}, "measured": ["Measured at an unlisted temperature: a = 3.845 Å, b = 18.753 Å, c = 8.713 Å and β = 112.65° (Zhang, CrystEngComm, 2013; COD 7210360). The relaxed volume is 3.6% smaller. In the measured cell, the relaxed fractional coordinates put every atom but H within 0.09 Å of its measured place, and every H within 0.24 Å. A measured place of H is often rough, above all where it was found with X-rays, which hardly see H and put it too near the atom that it is bonded to."], "notes_on_the_results": {"notes": ["DFT reaches this structure both by itself and after a learned potential has taken the relaxation's first steps. No distortion of lower symmetry was looked for, except any that an order of spins or orbitals brings, so the crystal may be unstable against one.", "Through its 2 O and 4 S, Cd shares edges with 2 Cd. That count leaves out N and C.", "The strongest bonds, judged by their lengths, form chains, and the shortest contact between those is H–H at 2.28 Å. Between atoms other than H it is C–O at 3.18 Å.", "No moments survive from a start with parallel spins.", "The band gap is indirect, from the zone-boundary point k = (0, 0.5, 0.5) to the zone-boundary point k = (0.5, 0, 0). The least direct gap lies at a point near k = (0.01, 0, 0.43). Here k is in the reciprocal axes of the conventional cell."]}, "run_times": {"relaxation_and_ground_state": ["The learned potential PET-MAD, first guess at the structure, which DFT may not use (50 atoms): 46 s on 4 vCPUs (AMD EPYC).", "r²SCAN+rVV10 single point, 2 runs (50 atoms, 18 k-points, spin-polarised): 11 to 16 s each on 16 vCPUs (AMD EPYC).", "r²SCAN+rVV10 relaxation, 4 runs (50 atoms): from 16 s (12 k-points, 6 steps) to 31 s (18 k-points, 13 steps) on 16 vCPUs (AMD EPYC), summing to 81 s.", "r²SCAN+rVV10 single point with band energies, 4 runs (50 atoms, 20 k-points): from 12 s (bands at 10 k-points) to 21 s (bands at 61 k-points) on 16 vCPUs (AMD EPYC), summing to 64 s.", "Together these used 49 vCPU-minutes."]}}